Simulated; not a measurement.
{"property": "capture of carriers at a defect's level", "host": "rutile SnO₂", "formula": "SnO2", "space_group": "P4_2/mnm", "defect": "Os on a site of Sn", "symbol": "Os_Sn", "level": "(+2/+1)", "method": "Every value is calculated by DFT, and not measured, in our plane-wave PAW DFT code. Each is under its method's name: the screened hybrid HSE06; DD-r²SCAN, which is r²SCAN with a share of 1/ε∞ = 0.243 of unscreened exact exchange; the middle-range hybrid HISS; or plain r²SCAN, whose gap is too narrow. The cell has 120 sites, on r²SCAN's lattice, with one mean-value k-point and smooth cutoffs centred on 510 eV (HSE06 and HISS) and 540 eV (DD-r²SCAN and r²SCAN). Each charge's start came from a search of many sites, shapes and spins in r²SCAN and HSE06. HSE06 relaxed those starts. To find two states that a downhill path joins, one charge's structure is then given the other charge and relaxed. Each method relaxed both states at those spins, and followed each along the line through the minima, with closed shells kept unpolarised. Lower electronic states were searched for at both minima's structures, and not at the other points. The points take a looser SCF tolerance than the default, which moved a test's energy by under 0.2 meV. Where the carrier leaves its orbital on the defect, the difference of the two curves is extended as a straight line. Levels have Kumagai and Oba's correction (Phys. Rev. B 89, 195205), and count from that method's own band edges. The ions beyond the cell are added, as a second vibration that a point charge displaces, to the relaxation energies, Huang–Rhys factors, light, barriers and cross-sections. Cross-sections follow Alkauskas, Yan and Van de Walle (Phys. Rev. B 90, 075202), on each method's anharmonic curves. All take HSE06's electron–phonon coupling with the bands within 26 meV of the edge, uncorrected for the cell's charge, and a point charge's Sommerfeld factor at HSE06's harmonic mean mass. That analysis is by our own code. There is no spin–orbit coupling, dispersion term, vibrational entropy or narrowing of the gap by vibrations.", "lab_check": {"result": "This kind missed most of the marks that were set before it was compared with measurements. Only its levels passed. The figures are HSE06's, mostly for Si, Ge and GaN, and no gate oxide or silicon nitride was checked.", "levels": "Passed in HSE06 and DD-r²SCAN, and missed in the other two. 55 of 57 were found, and missed by 0.13 eV on average (10% of the gap), and by up to 0.67. DD-r²SCAN's missed by 0.13, HISS's by 0.18 and r²SCAN's by 0.28. Differences within a host missed by 0.14 eV, which is 90% of their mean size, though those over 0.2 eV had the right sign in 93% of pairs. The only three in oxides (Ga₂O₃ and ZnO) were all about 0.4 eV too shallow (34 to 71% of their depth). HSE06's gaps of GaN and AlN are 8% too narrow, and the other hybrids' 5 to 16% too wide. Oxides' gaps may be further off.", "relaxation_energies": "Missed. 20 were too large by 0.17 eV on average (53% of the measured mean), as an offset and not a factor, and the other hybrids' were larger still. In GaN about 0.07 eV of that comes from how the measured ones are defined. Changes within a host were good to 28%, and those over 0.1 eV had the right sign in 96% of pairs. Ten phonon energies were 37% too low, largely as they leave out the ions beyond the cell.", "light": "Missed. All 16 energies were too low, by 0.45 eV on average (17%; DD-r²SCAN's missed by 12% and HISS's by 11%) and by up to 1.3 in ZnO, though changes over 0.2 eV within a host all had the right sign. Ten widths in GaN were within 11% on average, but their order was unreliable.", "cross_sections": "Missed badly. 30 of 44 got a value. The 16 that release under three times their relaxation energy were off by a median factor of 10, and by up to 10⁵. The other 14 were off by a median factor of about 6,000, and by up to 10¹⁰ or more, nearly all too low, as were all 7 at attractive centres.", "barriers": "Missed. The cross-sections' own had a value for only 11, which missed by 0.02 eV on average, or as much as their size. Of the 16 classical barriers on the curves, 8 were under 0.1 eV, and the rest were 0.12 to 2.3 eV. So a high barrier or a small cross-section here doesn't show that the real capture is slow."}, "known_error": "A random sample, of 69 levels of 25 defects, was repeated in HSE06 in a cell about twice as large, at one k-point. In gaps over 2 eV the levels moved by 0.3% of the gap on average, the relaxation energies by 1.5% of their mean and the barriers by 5% of theirs. In narrower gaps those were 1.3%, 7% and 27%, the last mostly in a few cases. Cross-sections typically moved under twofold, but at worst by over 10⁵ (in Ge). By the later, fuller set of those repeats, about one in nine distances between the minima, and one in seven Huang–Rhys factors, moved by 10% or more. Searching 26 crossings in all coordinates changed their barriers by about 20% of their mean, and lowered 5 by over 0.1 eV. In a small cell, VASP's HSE06 repeated 172 sums of the two relaxation energies to 0.3% of their mean in the wider gaps, and to 0.5% in the narrower. In one more it ended in another electronic state, and was 55% higher. A barrier that rests on an extended curve is rough. Searching 47 defects again, with three times the random moves, found a state that was over 0.1 eV lower at 5 of their 154 stable charges (3%), all in oxides.", "definitions": "Q is the mass-weighted distance along the straight line from the higher charge's minimum (x = 0) to the lower's (x = 1). A charge's relaxation energy is its energy at the other's structure above its own minimum. Its phonon energy is from the cell's curvature along Q about that minimum, and its Huang–Rhys factor counts the phonons in its relaxation. A barrier on the curves is the least classical energy at which the two states meet, with the carrier at its band's edge. Tunnelling or a crossing off the line can make a real activation energy far lower, and a repulsive centre's field adds to it. Marcus's is (released − λ)²/4λ, for the mean relaxation energy λ, where the two are within twofold. A capture is inverted if it releases more than the final charge's relaxation energy. Light's energies are vertical ones, between the level and that band's edge. They're given where they lie in the gap and both charges keep the carrier on the defect, and don't show that it glows. A width is at half height, for a Gaussian. It takes one vibration along the line for all those in the cell, and so is narrower than they would give wherever soft and stiff ones both take part. A cross-section is for direct capture by many phonons alone, into one final structure, and is the coefficient over √(3kT/m), with the density-of-states mass. It leaves out capture through excited or hydrogen-like states, other vibrations, Auger capture and light, so a real one can be far larger. The carrier is taken to be in its band, though many oxides trap holes by themselves. A host's atom between the sites, with an empty site beside it, has sometimes just swung aside by about 1 Å, with its bonds whole. A small v is a vacancy.", "notes_with_values_in_HSE06_unless_they_name_another_method": ["Some of these results are doubtful; see the notes after them."], "band_gap_eV": {"HSE06": 2.86, "DD-r²SCAN": 3.99, "HISS": 4.05, "r²SCAN": 1.78}, "level_above_valence_band_eV": {"HSE06": 0.79, "DD-r²SCAN": 1.07, "HISS": 0.99, "r²SCAN": 0.28}, "distance_between_the_minima_u½Å": {"HSE06": 1.6, "DD-r²SCAN": 1.62, "HISS": 1.74, "r²SCAN": 1.3}, "longest_move_of_an_atom_Å": {"HSE06": 0.09, "DD-r²SCAN": 0.09, "HISS": 0.1, "r²SCAN": 0.06}, "part_of_each_relaxation_energy_from_ions_beyond_the_cell_eV": 0.28, "states": [{"charge": 2, "net_spin_μB": 2, "structure_in_HSE06": "One Os lies on a 6-fold site of Sn, with 6 O at 1.88 to 1.96 Å.", "relaxation_energy_eV": {"HSE06": 0.8, "DD-r²SCAN": 0.84, "HISS": 0.92, "r²SCAN": 0.67}, "phonon_energy_meV": {"HSE06": 43, "DD-r²SCAN": 44, "HISS": 44, "r²SCAN": 45}, "Huang_Rhys_factor": {"HSE06": 16.0, "DD-r²SCAN": 16.0, "HISS": 18.0, "r²SCAN": 12.0}}, {"charge": 1, "net_spin_μB": 3, "structure_in_HSE06": "One Os lies on a 6-fold site of Sn, with 6 O at 1.96 to 1.98 Å.", "relaxation_energy_eV": {"HSE06": 0.88, "DD-r²SCAN": 0.93, "HISS": 1.01, "r²SCAN": 0.72}, "phonon_energy_meV": {"HSE06": 44, "DD-r²SCAN": 45, "HISS": 45, "r²SCAN": 47}, "Huang_Rhys_factor": {"HSE06": 17.0, "DD-r²SCAN": 18.0, "HISS": 20.0, "r²SCAN": 13.0}}], "electron_capture": {"reaction": "Os_Sn(+2) + e⁻ → Os_Sn(+1)", "centre": "attractive", "energy_released_eV": {"HSE06": 2.07, "DD-r²SCAN": 2.92, "HISS": 3.06, "r²SCAN": 1.5}, "Marcus's_barrier_eV": {"HSE06": 0.45, "DD-r²SCAN": 1.18, "HISS": 1.13, "r²SCAN": 0.23}, "emitted_light_eV": {"HSE06": 1.19, "DD-r²SCAN": 1.99, "HISS": 2.04, "r²SCAN": 0.78}, "its_width_at_0_K_eV": {"HSE06": 0.53, "DD-r²SCAN": 0.54, "HISS": 0.56, "r²SCAN": 0.49}, "absorbed_light_that_frees_the_carrier_eV": {"DD-r²SCAN": 3.76, "HISS": 3.98}, "doubts_on_the_cross_section": "The coupling along the line is very weak, as it is where symmetry forbids it, so other vibrations, or a band just past the edge, may carry the capture. With the coupling at Os_Sn(+2) instead, HSE06 gives 3.8e-23 cm². An attractive centre often captures much faster through its hydrogen-like states.", "direct_multiphonon_cross_section_at_300_K_cm²": {"HSE06": 2e-21, "DD-r²SCAN": "under 1e-24", "HISS": "under 1e-24", "r²SCAN": 6.9e-20}, "in_HSE06": {"coupling_eV_per_u½Å": 0.0004, "coupling_taken_at": "Os_Sn(+1)", "Sommerfeld_factor_at_300_K": 14.0, "coefficient_at_300_K_cm³_per_s": 4.9e-14, "cross_section_cm²": {"150 K": 1.1e-21, "450 K": 5.4e-21}, "its_activation_energy_near_300_K_eV": 0.05}}, "hole_capture": {"reaction": "Os_Sn(+1) + h⁺ → Os_Sn(+2)", "centre": "repulsive", "energy_released_eV": {"HSE06": 0.79, "DD-r²SCAN": 1.07, "HISS": 0.99, "r²SCAN": 0.28}, "barrier_rests_on_an_extended_curve_in": "DD-r²SCAN and HISS", "barrier_on_the_curves_eV": {"HSE06": 0.0, "DD-r²SCAN": 0.02, "HISS": 0.0, "r²SCAN": 0.06}, "Marcus's_barrier_eV": {"HSE06": 0.0, "DD-r²SCAN": 0.01, "HISS": 0.0, "r²SCAN": 0.06}, "emitted_light_eV": {"DD-r²SCAN": 0.23, "HISS": 0.07}, "absorbed_light_that_frees_the_carrier_eV": {"HSE06": 1.67, "DD-r²SCAN": 2.0, "HISS": 2.01, "r²SCAN": 1.0}, "doubts_on_the_cross_section": "The coupling along the line is very weak, as it is where symmetry forbids it, so other vibrations, or a band just past the edge, may carry the capture.", "direct_multiphonon_cross_section_at_300_K_cm²": {"HSE06": 3.5e-20, "DD-r²SCAN": 2.5e-20, "HISS": 3.9e-20, "r²SCAN": 2.3e-21}, "its_range_among_the_hybrids_in_decades": 0.2, "in_HSE06": {"coupling_eV_per_u½Å": 0.0029, "coupling_taken_at": "Os_Sn(+2)", "Sommerfeld_factor_at_300_K": 0.00067, "coefficient_at_300_K_cm³_per_s": 3.5e-13, "cross_section_cm²": {"150 K": 4.2e-21, "450 K": 8.5e-20}, "its_activation_energy_near_300_K_eV": 0.06}}, "agreement_between_methods": {"the_level_lies": {"in the gap's lower half": "HSE06, DD-r²SCAN, HISS and r²SCAN"}, "the_lower_barrier_on_the_curves_is": {"the hole's": "HSE06, DD-r²SCAN, HISS and r²SCAN"}, "the_electron's_capture_is": {"inverted": "HSE06, DD-r²SCAN, HISS and r²SCAN"}, "the_hole's_capture_is": {"not inverted": "HSE06 and r²SCAN", "inverted": "DD-r²SCAN and HISS"}, "range_of_λ_among_the_hybrids_as_percent_of_its_mean": 14}, "atoms_in_HSE06": {"orbital_that_takes_the_carrier": "By Löwdin's projections at x = 0.5 and one k-point, which can make like atoms differ, it has 47% on Os1 (mostly d), 12% on O3 (mostly p), 12% on O4 (mostly p), 10% on O1 (mostly p) and 10% on O2 (mostly p), and 1% on the half of the atoms that is furthest from the defect.", "bonds_and_near_distances_that_change_most_Å_from_+2_to_+1": ["Sn1–O2 2.198 → 2.113", "Sn2–O1 2.198 → 2.113", "Sn3–O1 2.213 → 2.131", "Sn4–O2 2.213 → 2.131", "O1–Os1 1.883 → 1.963", "O2–Os1 1.883 → 1.963"], "columns": "atom | place at x = 0, in Å from the defect's middle | move to x = 1, in Å | moments at x = 0 and 1, in μB | Bader charges likewise", "nearest_atoms": ["Os1 | 0.00 0.00 0.00 | 0.00 0.00 0.00 | 1.35 2.12 | 2.72 2.51", "O1 | -0.87 0.87 1.42 | -0.02 0.02 0.08 | 0.06 0.12 | -1.11 -1.20", "O2 | 0.87 -0.87 -1.43 | 0.02 -0.02 -0.08 | 0.06 0.12 | -1.11 -1.20", "O3 | 1.35 1.36 0.00 | 0.05 0.04 0.00 | 0.04 0.10 | -1.14 -1.21", "O4 | -1.35 -1.36 0.00 | -0.05 -0.04 0.00 | 0.04 0.10 | -1.14 -1.21", "O5 | -0.89 0.89 -1.50 | 0.00 0.00 -0.01 | 0.12 0.12 | -1.17 -1.20", "O6 | 0.89 -0.89 1.50 | 0.00 0.00 0.01 | 0.12 0.12 | -1.17 -1.20", "Sn1 | -0.02 0.02 -3.22 | 0.02 -0.02 0.01 | 0.03 0.03 | 2.62 2.63", "Sn2 | 0.02 -0.02 3.22 | -0.02 0.02 -0.01 | 0.03 0.03 | 2.62 2.63", "Sn3 | -2.43 2.43 1.58 | 0.04 -0.04 0.01 | 0.01 0.01 | 2.63 2.63", "Sn4 | 2.43 -2.43 -1.58 | -0.04 0.04 -0.01 | 0.01 0.01 | 2.63 2.63"]}, "curves_in_HSE06": {"columns": "x | Q in u½Å | the cell's energy in eV above its own minimum, of Os_Sn(+2) | of Os_Sn(+1). Brackets mark a point that the curve leaves out, as one charge's electrons are changing their state there or before it, and a dash one that wasn't obtained.", "points": ["-2.06 | -3.28 | 2.617 | –", "-1.53 | -2.45 | 1.413 | (3.706)", "-1.02 | -1.63 | 0.610 | 2.503", "-0.51 | -0.81 | 0.146 | 1.378", "0.00 | 0.00 | 0.000 | 0.602", "0.25 | 0.40 | 0.034 | 0.338", "0.50 | 0.80 | 0.135 | 0.150", "0.75 | 1.20 | 0.297 | 0.038", "1.00 | 1.60 | 0.514 | 0.000", "1.48 | 2.37 | (1.072) | 0.140", "2.00 | 3.19 | (1.788) | 0.602", "2.52 | 4.02 | – | 1.404", "3.06 | 4.88 | – | 2.606"]}, "host_crystal": {"primitive_cell_Å": ["0.0000 0.0000 3.2007", "4.7596 0.0000 0.0000", "0.0000 4.7596 0.0000"], "supercell_matrix": [[-2, 2, -1], [2, -1, -2], [-2, -2, 1]], "nearest_image_Å": 12.4, "means_over_directions_in_r²SCAN": {"optical_permittivity": 4.12, "static_permittivity": 11.2, "mean_longitudinal_optical_phonon_meV": 79}, "masses_of_one_band_and_valley_in_HSE06": {"electron": {"density_of_states": 0.23, "harmonic_mean": 0.23}, "hole": {"density_of_states": 1.4, "harmonic_mean": 1.4}}}, "notes_on_the_results": {"notes_with_values_in_HSE06_unless_they_name_another_method": ["This Os_Sn(+2) lies 0.16 eV above the lowest that was found at that charge, which has a net spin of 0 μB against this one's 2. The level between the two charges' lowest states is at 0.95 eV from the valence band's edge.", "At its own structure Os_Sn(+2) has a lower electronic state than the one whose values are given: by 0.04 eV in r²SCAN (net spin 0 μB).", "One carrier changes the net spin by only 1 μB, so no single capture joins the two charges' lowest states."]}, "run_times": ["HSE06 relaxation and search for lower electronic states in our DFT code, 4 runs (120 atoms): 28 to 61 s each on one H100.", "HSE06 in our DFT code: both charges' relaxations, the points of both curves, and the searches for lower electronic states (120 atoms): 217 s on one H100.", "HSE06 relaxation of the perfect supercell, and band edges in the primitive cell, in our DFT code (120 atoms): 16 s on one H200.", "HSE06 electron–phonon couplings with the band edges in our DFT code (120 atoms): 128 s on one H100.", "DD-r²SCAN in our DFT code: both charges' relaxations, the points of both curves, and the searches for lower electronic states (120 atoms): 243 s on one H100.", "DD-r²SCAN relaxation of the perfect supercell, and band edges in the primitive cell, in our DFT code (120 atoms): 12 s on one H200.", "HISS in our DFT code: both charges' relaxations, the points of both curves, and the searches for lower electronic states (120 atoms): 302 s on one H100.", "HISS relaxation of the perfect supercell, and band edges in the primitive cell, in our DFT code (120 atoms): 22 s on one H200.", "r²SCAN in our DFT code: both charges' relaxations, the points of both curves, and the searches for lower electronic states (120 atoms): 982 s on 32 vCPUs (AMD EPYC 9755).", "r²SCAN relaxation of the perfect supercell, and band edges in the primitive cell, in our DFT code (120 atoms): 14 s on 32 vCPUs (Intel Xeon)."]}